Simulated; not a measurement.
{"formula": "TiVO4", "space_group": "P2/c", "property": "electric field gradients and quadrupole couplings", "method": {"name": "r²SCAN+U (U = 1.4 eV on Ti and 1 eV on V)", "program": "dft", "known_error": "In our tests on 74 crystals, none a known magnet or with a U, 83 quadrupole couplings lay typically 10% from the measured ones, but small ones can be far off, and in four salts with nearly degenerate d orbitals Fe's Mössbauer splittings were mostly 1.6 to 3 times too large."}, "notes": ["The gradients are for atoms at rest. Vzz is the tensor's principal value of largest size. A coupling is the size of eQVzz/h, for the isotope's tabulated quadrupole moment Q (Stone, IAEA, INDC(NDS)-0833, 2021). A site's number counts its element's sites in the structure's order.", "The gradients are those of the magnetic state, whose order, uneven filling of the orbitals or slight distortion can give a site a gradient or an asymmetry that the structure's symmetry forbids. Where it makes a site's atoms differ, the largest is given. An NQR line leaves out the hyperfine field of that order, which would split it.", "The remaining notes are on the crystal's structure and ground state.", "r²SCAN+U can choose the wrong magnetic order, or give one to a crystal that really has none.", "A U can give moments to a compound with one d electron that really has none, as it does the metal SrVO₃, and VO₂, whose ions really pair."], "caution": "Some of these results are doubtful; see the notes after them.", "structure": {"cell": {"a": 4.512, "b": 5.415, "c": 4.928, "beta": 90.9}, "sites": [["Ti", "2e", 0, 0.1732, 0.25], ["V", "2f", 0.5, 0.6652, 0.25], ["O", "4g", 0.2287, 0.127, 0.5864], ["O", "4g", 0.2758, 0.379, 0.0831]], "relaxed_in": "r²SCAN+U (U = 1.4 eV on Ti and 1 eV on V)", "starting_structure": "a calculated one from the Alexandria database"}, "values": {"sites": {"Ti": {"Vzz_1e21_V_per_m2": 3.45, "asymmetry": 0.58, "isotope": "49Ti", "quadrupole_coupling_size_MHz": 20.6, "highest_NQR_line_MHz": 4.26}, "V": {"Vzz_1e21_V_per_m2": 7.56, "asymmetry": 0.04, "Vzz_axis": "at 38° to its shortest bond (to O)", "isotope": "51V", "quadrupole_coupling_size_MHz": 9.51, "highest_NQR_line_MHz": 2.04}, "O1": {"Vzz_1e21_V_per_m2": -3.51, "asymmetry": 0.99, "isotope": "17O", "quadrupole_coupling_size_MHz": 2.17, "highest_NQR_line_MHz": 0.576}, "O2": {"Vzz_1e21_V_per_m2": -3.74, "asymmetry": 0.08, "isotope": "17O", "quadrupole_coupling_size_MHz": 2.32, "highest_NQR_line_MHz": 0.694}}}, "ground_state": {"method": "r²SCAN+U", "program": "dft", "energy_above_hull_meV_per_atom": 30, "magnetic_order": "ferromagnetic"}, "notes_on_the_results": {"notes": ["By Löwdin's projections, V's d orbitals hold 3.11 electrons, and dxy + dx²−y² − (dxz + dyz)/2 − dz² is +0.57, with z along the axis of Vzz. These counts move charge from anions to cations, so they compare only between sites with like neighbours, and to about 0.03 electron. A positive imbalance makes Vzz more positive, but uneven p orbitals, which aren't counted, often outweigh it.", "Where the asymmetry is near 1, Vzz's sign and axis say little.", "The remaining notes are on the crystal's structure and ground state.", "Another structure of this formula, one from Alexandria in space group C2/m, lies 25 meV per atom below the crystal.", "The gap depends on the magnetic order: on the k-points of the final runs in r²SCAN+U, an order with opposed spins at +2.4 meV per V has a gap about 0.4 eV wider than the given order's.", "The electrons with a U may settle in several states, and this is the lowest that a search found in this cell."]}, "run_times": {"this_property": ["r²SCAN+U single point with electric field gradients (12 atoms, 384 k-points, spin-polarised): 27 s on 16 vCPUs (AMD EPYC).", "r²SCAN+U single point (12 atoms, 384 k-points, spin-polarised): 25 s on 16 vCPUs (AMD EPYC).", "Together these used 14 vCPU-minutes."]}}